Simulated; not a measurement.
{"material": "amorphous SiO₂/largely crystalline HfO₂ with an oxide layer of 75% Ba and 25% Y", "family": "dipole layers between amorphous silica and largely crystalline hafnia", "design": {"dopant": "Ba", "codopant": "Y", "share": 25}, "added_cations_1e14_per_cm2": {"Ba": 5.44, "Y": 1.81}, "method": "Learned potentials made this structure. NEP89 quenched the two films, and PET-MAD relaxed them, and then, with every mass set to 25 u, melted the middle of the stack at 5000 K, held it at 3200 K for 4.5 ps, cooled it to 1400 K in 9 ps and then to 100 K, and relaxed it. r²SCAN at 500 eV (PAW, Γ point, dipole correction) then relaxed it for up to 12 steps, towards 0.12 eV/Å. Atoms tagged 0 stayed where the potentials put them, and those tagged 2 moved as one body. The undoped stacks' and crystalline oxides' values were calculated beforehand in the DFT code, with the same PAW files. A threshold shift is the vacuum step of a blank, which is the same stack with a layer of HfO₂, less this stack's.", "check_against_measurements": "This method missed its check: for six elements, differences between mean shifts were 0.32 V off, where 0.25 was allowed and predicting no change gives 0.44. That supports a large change's direction, and not its size. The other quantities are unchecked. No measured shift was compared for Ba. Measured with Y alone, in other stacks: −0.14 V for 0.1 nm of its oxide, and −0.22 V for 0.7 nm (Zheng et al., IEEE Transactions on Electron Devices, 2022).", "limits": "There is no silicon channel, gate metal or fixed charge, and the layer was put at the interface by hand. The potentials have no explicit long-range electrostatics. PET-MAD's energies favour large dipoles more than r²SCAN's do, so it probably exaggerates differences between layers. The slab's free faces can set its gap. The melt's height is fixed by an assumed volume for each oxide, which the added thickness mostly repeats.", "note": "This is one small glass. Its step scatters from glass to glass by 0.6 to 1.2 V, depending on the layer, so only the mean of many is a prediction. A state's shares are as the DFT code divides it among the atoms, and another division would give other shares.", "zero_of_the_shifts": "The blank only adds HfO₂ to HfO₂, which should shift nothing, yet its vacuum step lies 0.26 ± 0.05 V from that of the stack with no layer, for an unknown cause. So the zero of these shifts is unsure by about that much, and those from the blank were mostly more negative than the measured ones.", "threshold_shift_of_all_cells_V": {"mean": -1.22, "standard_error": 0.086, "cells": 128, "mean_from_the_stack_with_no_layer": -0.955}, "r2SCAN": {"vacuum_step_hafnia_less_silica_eV": -1.347, "slab_gap_eV": 3.239, "highest_filled_state_shares": {"O": 0.93, "Si": 0.01, "Hf": 0.0, "Ba": 0.02, "Y": 0.04}, "lowest_empty_state_shares": {"O": 0.4, "Si": 0.0, "Hf": 0.6, "Ba": 0.0, "Y": 0.0}, "threshold_shift_V": 0.799, "largest_force_left_eV_per_angstrom": 0.104, "dopants": {"Ba": {"effective_coordination_number": 5.52, "oxygen_bond_angstrom": 2.727, "share_of_its_oxygens_on_Si": 0.56, "share_of_its_oxygens_on_Hf": 0.48}, "Y": {"effective_coordination_number": 4.11, "oxygen_bond_angstrom": 2.194, "share_of_its_oxygens_on_Si": 0.75, "share_of_its_oxygens_on_Hf": 0.12}}, "Si_O_Si_bridges": 42, "oxygens_on_one_Si": 13, "O_O_bonds": 0}, "structure_from_the_learned_potentials": {"cell_angstrom": [10.5, 10.5, 30.0], "elements": "O O Si Si O O O O O Si O O O Si Si Si O O Si O Si O O Si O Si O Si O O O O O O O Si Si O Si O Si Si Si O O O Si Si O Si O O O O Si O O Si O O O O O O Si O O O O O Si O Hf O O O O Hf Hf Hf O O O O O Hf O Hf O Hf O O O O Hf Hf O O Hf O O O Hf Hf Hf O O O O Hf O O Hf O O Hf Hf O O O O O O O O Hf O Hf O O O O Hf O O O Hf Hf O Hf O O Hf O Ba Ba Ba O O O O Ba Y O Y O O O O Ba Ba", "tags": "01011100010100111110101100111011011000000010000101000001101110110101001122121222111121212111222212121112122211222112112212211112111212212221121211111111111111111", "positions_angstrom": [[4.548, 9.423, 6.439], [9.76, 3.448, 9.542], [1.286, 8.733, 9.048], [0.266, 2.175, 9.997], [2.174, 1.763, 13.467], [4.15, 10.303, 9.887], [8.358, 1.677, 8.609], [8.595, 7.397, 7.902], [8.01, 4.345, 7.714], [3.916, 6.433, 10.412], [7.079, 8.586, 5.949], [10.001, 0.999, 10.801], [4.397, 6.359, 8.826], [4.321, 5.8, 7.329], [4.139, 9.349, 11.23], [3.581, 1.408, 12.662], [6.635, 7.467, 9.672], [7.632, 4.369, 12.047], [10.402, 6.819, 10.664], [0.946, 1.65, 8.591], [8.131, 7.841, 9.416], [2.76, 8.645, 8.36], [6.008, 1.534, 9.864], [1.268, 3.092, 14.03], [8.089, 6.135, 5.723], [7.242, 4.876, 6.37], [5.447, 8.983, 12.017], [4.344, 1.408, 9.818], [4.842, 1.724, 13.568], [6.336, 0.711, 5.467], [3.362, 7.922, 10.83], [2.768, 5.293, 10.606], [6.229, 2.314, 7.506], [9.776, 8.247, 14.631], [1.952, 4.291, 13.047], [0.662, 1.818, 6.98], [0.393, 9.435, 6.373], [3.767, 2.085, 8.441], [6.037, 2.273, 5.909], [2.039, 2.406, 6.404], [8.977, 3.139, 8.178], [6.831, 1.205, 8.507], [9.994, 9.727, 11.04], [0.237, 0.528, 6.074], [6.647, 10.227, 7.886], [4.456, 2.57, 5.768], [3.451, 2.866, 7.023], [8.589, 9.007, 13.796], [1.895, 8.942, 5.931], [1.662, 4.486, 11.473], [9.952, 2.892, 6.895], [6.951, 3.549, 5.397], [3.434, 4.455, 7.306], [9.718, 8.455, 5.78], [8.378, 7.651, 6.315], [1.339, 3.026, 10.847], [1.717, 3.411, 15.548], [3.227, 8.516, 6.786], [8.818, 9.212, 9.974], [9.325, 9.97, 12.558], [3.275, 10.316, 12.274], [3.613, 6.975, 6.459], [3.791, 2.099, 11.163], [5.103, 6.002, 11.427], [6.135, 9.835, 6.388], [0.353, 5.457, 11.385], [0.512, 7.299, 9.224], [8.843, 6.546, 10.263], [0.296, 9.447, 7.986], [5.799, 5.492, 6.763], [5.865, 5.552, 16.336], [1.071, 9.658, 10.362], [1.491, 0.168, 23.073], [5.326, 8.922, 22.594], [10.406, 5.82, 19.654], [0.123, 0.172, 24.546], [7.696, 7.225, 20.889], [9.328, 1.918, 24.174], [1.49, 7.168, 23.072], [9.328, 8.916, 24.176], [5.043, 8.597, 19.649], [2.295, 1.586, 18.607], [4.381, 0.424, 20.397], [6.409, 5.64, 14.829], [5.371, 7.171, 24.552], [6.471, 7.2, 19.132], [8.183, 0.168, 24.602], [2.874, 10.247, 17.558], [2.603, 1.918, 22.79], [1.166, 7.208, 18.975], [2.311, 8.999, 19.039], [4.328, 3.36, 19.899], [0.124, 7.171, 24.547], [8.183, 3.669, 24.6], [4.076, 8.917, 24.177], [6.74, 7.168, 23.078], [7.127, 3.725, 21.028], [0.076, 5.424, 22.589], [8.342, 1.889, 20.622], [7.851, 1.918, 22.79], [5.163, 5.757, 19.739], [7.1, 0.104, 21.013], [2.918, 1.874, 20.422], [1.491, 3.668, 23.073], [5.921, 0.053, 19.157], [8.182, 7.167, 24.603], [5.372, 0.17, 24.551], [7.852, 5.419, 22.789], [10.186, 3.007, 13.8], [3.328, 5.212, 20.487], [7.854, 8.918, 22.79], [5.372, 3.67, 24.552], [4.075, 5.418, 24.178], [1.476, 10.4, 16.264], [6.963, 1.921, 19.091], [4.076, 1.917, 24.179], [3.022, 7.029, 16.057], [7.646, 5.375, 19.056], [0.076, 8.922, 22.59], [5.325, 5.423, 22.595], [2.397, 7.172, 20.921], [0.123, 3.67, 24.545], [2.93, 3.669, 24.6], [3.382, 7.43, 14.191], [9.528, 0.432, 20.119], [6.154, 3.909, 19.184], [2.464, 5.538, 18.813], [6.74, 0.167, 23.079], [1.995, 3.664, 20.963], [4.785, 0.575, 17.608], [10.055, 8.389, 19.294], [2.931, 0.168, 24.601], [3.361, 9.102, 20.738], [0.076, 1.923, 22.588], [2.604, 8.918, 22.786], [1.988, 0.128, 21.076], [9.327, 5.418, 24.175], [6.739, 3.669, 23.078], [5.324, 1.924, 22.594], [8.848, 5.221, 20.625], [7.467, 9.131, 18.86], [2.93, 7.168, 24.6], [8.748, 9.152, 20.519], [2.603, 5.418, 22.788], [9.015, 5.578, 13.8], [1.458, 9.367, 13.852], [9.505, 9.542, 16.849], [9.51, 3.384, 20.088], [6.343, 6.852, 17.194], [7.977, 10.186, 14.709], [7.615, 7.828, 13.254], [7.851, 1.765, 12.906], [5.513, 7.232, 13.294], [3.763, 8.638, 16.739], [6.954, 5.312, 10.412], [4.22, 5.482, 16.3], [1.199, 7.125, 16.976], [6.144, 4.131, 17.155], [10.437, 8.034, 11.701], [4.206, 2.675, 15.826], [0.739, 3.671, 18.039]]}, "structure_after_r2SCAN": {"cell_angstrom": [10.5, 10.5, 30.0], "elements": "O O Si Si O O O O O Si O O O Si Si Si O O Si O Si O O Si O Si O Si O O O O O O O Si Si O Si O Si Si Si O O O Si Si O Si O O O O Si O O Si O O O O O O Si O O O O O Si O Hf O O O O Hf Hf Hf O O O O O Hf O Hf O Hf O O O O Hf Hf O O Hf O O O Hf Hf Hf O O O O Hf O O Hf O O Hf Hf O O O O O O O O Hf O Hf O O O O Hf O O O Hf Hf O Hf O O Hf O Ba Ba Ba O O O O Ba Y O Y O O O O Ba Ba", "tags": "01011100010100111110101100111011011000000010000101000001101110110101001122121222111121212111222212121112122211222112112212211112111212212221121211111111111111111", "positions_angstrom": [[4.548, 9.423, 6.439], [9.765, 3.444, 9.54], [1.286, 8.733, 9.048], [0.273, 2.173, 9.995], [2.378, 1.822, 13.479], [4.227, 10.282, 9.874], [8.358, 1.677, 8.609], [8.595, 7.397, 7.902], [8.01, 4.345, 7.714], [3.976, 6.409, 10.411], [7.079, 8.586, 5.949], [10.016, 0.995, 10.801], [4.397, 6.359, 8.826], [4.321, 5.8, 7.329], [4.262, 9.32, 11.211], [3.73, 1.391, 12.648], [6.649, 7.423, 9.686], [7.802, 4.395, 11.978], [10.409, 6.788, 10.643], [0.946, 1.65, 8.591], [8.136, 7.819, 9.423], [2.76, 8.645, 8.36], [6.02, 1.564, 9.855], [1.523, 3.156, 14.035], [8.089, 6.135, 5.723], [7.242, 4.876, 6.37], [5.555, 8.896, 11.992], [4.367, 1.398, 9.804], [5.046, 1.655, 13.489], [6.336, 0.711, 5.467], [3.433, 7.904, 10.856], [2.8, 5.293, 10.552], [6.229, 2.314, 7.506], [10.014, 8.251, 14.629], [2.072, 4.347, 12.987], [0.662, 1.818, 6.98], [0.393, 9.435, 6.373], [3.767, 2.085, 8.441], [6.037, 2.273, 5.909], [2.039, 2.406, 6.404], [8.977, 3.139, 8.178], [6.831, 1.205, 8.507], [10.006, 9.719, 11.057], [0.237, 0.528, 6.074], [6.647, 10.227, 7.886], [4.456, 2.57, 5.768], [3.451, 2.866, 7.023], [8.794, 9.073, 13.91], [1.895, 8.942, 5.931], [1.718, 4.482, 11.427], [9.952, 2.892, 6.895], [6.951, 3.549, 5.397], [3.434, 4.455, 7.306], [9.718, 8.455, 5.78], [8.378, 7.651, 6.315], [1.357, 3.015, 10.843], [2.099, 3.541, 15.497], [3.227, 8.516, 6.786], [8.826, 9.188, 10.0], [9.425, 9.972, 12.59], [3.418, 10.3, 12.267], [3.613, 6.975, 6.459], [3.827, 2.096, 11.147], [5.177, 5.912, 11.374], [6.135, 9.835, 6.388], [0.394, 5.434, 11.355], [0.512, 7.299, 9.224], [8.861, 6.516, 10.241], [0.296, 9.447, 7.986], [5.799, 5.492, 6.763], [6.291, 5.208, 16.102], [1.083, 9.631, 10.385], [2.036, -0.16, 22.825], [5.871, 8.594, 22.346], [10.891, 5.496, 19.459], [0.667, -0.157, 24.298], [8.176, 6.898, 20.668], [9.873, 1.589, 23.925], [2.035, 6.84, 22.824], [9.873, 8.588, 23.928], [5.532, 8.269, 19.391], [2.842, 1.226, 18.3], [4.895, 0.096, 20.121], [6.744, 5.394, 14.583], [5.916, 6.842, 24.304], [6.962, 6.868, 18.878], [8.728, -0.161, 24.353], [3.45, 9.786, 17.255], [3.148, 1.59, 22.541], [1.616, 6.904, 18.76], [2.767, 8.683, 18.812], [4.814, 3.031, 19.557], [0.668, 6.842, 24.298], [8.727, 3.34, 24.352], [4.62, 8.588, 23.929], [7.284, 6.84, 22.83], [7.604, 3.391, 20.773], [0.62, 5.095, 22.34], [8.815, 1.563, 20.367], [8.396, 1.59, 22.542], [5.664, 5.419, 19.492], [7.61, -0.219, 20.776], [3.428, 1.533, 20.115], [2.035, 3.34, 22.824], [6.433, -0.294, 18.887], [8.727, 6.839, 24.354], [5.916, -0.159, 24.302], [8.396, 5.091, 22.541], [10.426, 3.059, 13.946], [3.824, 4.885, 20.196], [8.398, 8.589, 22.542], [5.916, 3.341, 24.304], [4.62, 5.089, 23.93], [2.111, 10.094, 15.945], [7.454, 1.592, 18.824], [4.62, 1.588, 23.931], [3.32, 6.491, 15.895], [8.156, 5.049, 18.814], [0.621, 8.594, 22.341], [5.87, 5.094, 22.346], [2.894, 6.837, 20.678], [0.667, 3.341, 24.296], [3.475, 3.34, 24.352], [3.625, 7.036, 14.063], [9.967, 0.113, 19.757], [6.658, 3.586, 18.909], [2.959, 5.25, 18.528], [7.285, -0.161, 22.83], [2.517, 3.328, 20.69], [5.322, 0.12, 17.311], [10.535, 8.068, 19.123], [3.476, -0.161, 24.352], [3.856, 8.781, 20.473], [0.62, 1.594, 22.339], [3.149, 8.59, 22.538], [2.501, -0.186, 20.825], [9.872, 5.089, 23.926], [7.284, 3.34, 22.83], [5.869, 1.595, 22.346], [9.32, 4.909, 20.411], [7.964, 8.78, 18.629], [3.474, 6.839, 24.351], [9.217, 8.828, 20.303], [3.148, 5.09, 22.54], [9.228, 5.655, 13.756], [1.759, 8.871, 13.619], [10.073, 9.578, 16.815], [9.998, 3.069, 19.929], [6.804, 6.484, 16.97], [8.351, 10.277, 14.879], [7.735, 7.941, 13.449], [8.146, 1.872, 13.055], [5.74, 7.109, 13.228], [4.168, 8.047, 16.589], [7.014, 5.209, 10.352], [4.66, 5.062, 16.143], [1.514, 6.797, 16.786], [6.669, 3.782, 16.878], [10.436, 7.98, 11.706], [4.457, 2.378, 15.822], [1.153, 3.398, 17.908]]}, "run_times": ["melt and quench of 2 cells with the learned potential PET-MAD, 64 runs (161 atoms): 1,936 to 6,638 s each on 4 vCPUs (AMD EPYC, Intel Xeon).", "r²SCAN relaxation, 128 runs (161 atoms): 107 to 960 s each on 16 vCPUs (AMD EPYC, Intel Xeon).", "HSE06 single point, 4 runs (161 atoms): 423 to 945 s each on 16 vCPUs (AMD EPYC, Intel Xeon)."]}